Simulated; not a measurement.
{"material": "ZnO with Li on 25% of the cation sites and Ga on 25% of the cation sites, stress-free", "series": ["ZnO with 12 Li on cation sites and 12 X on cation sites, in a cell of 48 formula units, stress-free: the element X changes", "ZnO with n Li on cation sites and n Ga on cation sites, in a cell of 48 formula units, stress-free: the number n changes"], "method": "Plane-wave PAW DFT in our DFT code, with static nuclei, in a neutral periodic cell of 48 formula units, Zn24Li12Ga12O48. Structures were searched with the learned potential PET-MAD, which also proposed the steps, and relaxed on r²SCAN+rVV10's forces at the k-point (¼, ¼, ¼). Values in r²SCAN, PBEsol and LDA are each relaxed again in that functional, on its own lattice, and HSE06's are single points on the r²SCAN+rVV10 structures. Energies, gaps and charges are taken on four k-points that include Γ, after a search for lower electronic states, which also tries spin in the main method, and in the others if the gap is narrow. A gap is between the last filled and the first empty level there, a defect's included. The smooth cutoff is centred at 570 eV, or 510 eV in HSE06. The cell's size and c/a are free, and it keeps its hexagonal or cubic shape. The cations are in one fixed quasi-random arrangement. Coordinations are Hoppe's effective ones, with their weighted bond lengths. The layered structure is the wurtzite's own cell, relaxed with each column's mean buckling held at zero, so it needn't be a minimum. Rock salt and zinc blende have a quasi-random arrangement of their own. Two cells' levels are lined up by the mean electrostatic potential at their O atoms. There is no vibrational, surface or interface energy.", "known_errors": ["The checks against measurements give mean differences, for r²SCAN+rVV10 unless another method is named. Our marks were set beforehand. A value's is in brackets, and changes between compositions or stresses have to be within 50% of their size, with 80% going the right way.", "The lattice constant a, against AlScN and GaScN films: 0.8% off on 13 values (mark 1%); the changes are 31% off; 9 of 9 go the right way. This met our marks.", "The ratio c/a, against AlScN, AlBN, GaScN and ZnMgO films: 0.9% off on 20 values (mark 1.5%); the changes are 33% off; 12 of 12 go the right way. This met our marks.", "The HSE06 gap, against AlScN, AlBN, AlYN and ZnMgO films: 12% off on 13 values (mark 10%); the changes are 39% off; 7 of 8 go the right way. This missed our marks.", "The dopant's share past which rock salt is lower than wurtzite, against where it first appears in films: 33% off on 4 values (mark 25%). This missed our marks. It's 49% against 35 to 40% in AlScN, 37% against 58% in ZnMgO, and 19% against 30% in AlCrN.", "Other dopants weren't checked, nor the effects of vacancies or strain.", "VASP's r²SCAN+rVV10 differs by 1% on 7 energies (of 339 meV per formula unit on average).", "In undoped crystals, on 33 energies (of 350 meV per formula unit on average), the differences from the RPA are 3% for r²SCAN+rVV10, 5% for r²SCAN, 9% for PBEsol, 6% for LDA and 4% for HSE06.", "A doped cell's stress-free phases are searched twice, the second time harder. So a lower form may remain.", "Another quasi-random arrangement of the dopants changed 36 energies between phases by 5% on average, and 27 meV per formula unit at most."], "energy_over_the_wurtzite_phase_meV_per_formula_unit": {"layered hexagonal (held flat)": {"r²SCAN+rVV10": 68.3, "r²SCAN": 77.2, "PBEsol": 75.0, "LDA": 71.1, "HSE06": 86.9, "methods_agree_on_the_sign": "yes"}, "rock salt": {"r²SCAN+rVV10": -2.0, "r²SCAN": 43.3, "PBEsol": 46.7, "LDA": 23.0, "HSE06": 91.5, "methods_agree_on_the_sign": "too close to tell"}, "zinc blende": {"r²SCAN+rVV10": 15.6, "r²SCAN": 15.5, "PBEsol": 12.7, "LDA": 12.1, "HSE06": 17.8, "methods_agree_on_the_sign": "yes"}}, "lowest_of_these": {"r²SCAN+rVV10": "rock salt or wurtzite (within 2 meV)", "r²SCAN": "wurtzite", "PBEsol": "wurtzite", "LDA": "wurtzite", "HSE06": "wurtzite"}, "changes": {"from": "ZnO, stress-free", "the layered hexagonal (held flat) phase's energy over the wurtzite phase's, in meV per formula unit": {"r²SCAN+rVV10": -39.3, "r²SCAN": -41.6, "PBEsol": -46.7, "LDA": -53.3, "HSE06": -44.3, "methods_agree_on_the_sign": "yes"}, "the rock salt phase's energy over the wurtzite phase's, in meV per formula unit": {"r²SCAN+rVV10": -153.7, "r²SCAN": -162.6, "PBEsol": -177.5, "LDA": -193.7, "HSE06": -171.9, "methods_agree_on_the_sign": "yes"}, "the zinc blende phase's energy over the wurtzite phase's, in meV per formula unit": {"r²SCAN+rVV10": -1.8, "r²SCAN": -2.5, "PBEsol": -1.3, "LDA": -1.1, "HSE06": -5.1, "methods_agree_on_the_sign": "too close to tell"}, "the wurtzite phase's gap, in eV": {"r²SCAN+rVV10": -0.08, "r²SCAN": -0.12, "PBEsol": -0.04, "LDA": -0.04, "HSE06": -0.33, "methods_agree_on_the_sign": "yes"}, "the wurtzite phase's last filled and first empty levels, in eV": {"HSE06": [0.58, 0.26]}}, "phases": {"wurtzite": {"search": "PET-MAD relaxed 51 starts, of which 51 kept this phase, and r²SCAN+rVV10 refined 2.", "r²SCAN+rVV10": {"a_A": 3.186, "c_A": 5.098, "c_over_a": 1.6, "mean_u": 0.3799, "least_and_most_buckling_of_a_column_A": [0.55, 0.7], "volume_per_cation_site_A3": 22.41, "by_element": {"Zn": {"coordination": 3.8, "bond_A": 1.956, "bader_charge_e": 1.28}, "Li": {"coordination": 3.8, "bond_A": 1.942, "bader_charge_e": 0.89}, "Ga": {"coordination": 3.8, "bond_A": 1.853, "bader_charge_e": 1.9}, "O": {"coordination": 3.8, "bond_A": 1.925, "bader_charge_e": -1.34}}}, "r²SCAN": {"a_A": 3.198, "c_A": 5.117}, "PBEsol": {"a_A": 3.196, "c_A": 5.12}, "LDA": {"a_A": 3.151, "c_A": 5.055}, "gap_eV": {"r²SCAN+rVV10": 1.13, "r²SCAN": 1.14, "PBEsol": 0.68, "LDA": 0.77, "HSE06": 2.24}}, "layered hexagonal (held flat)": {"r²SCAN+rVV10": {"a_A": 3.395, "c_A": 4.311, "c_over_a": 1.27, "mean_u": 0.5, "least_and_most_buckling_of_a_column_A": [0.0, 0.0], "volume_per_cation_site_A3": 21.52, "by_element": {"Zn": {"coordination": 4.3, "bond_A": 2.01, "bader_charge_e": 1.31}, "Li": {"coordination": 4.2, "bond_A": 2.016, "bader_charge_e": 0.9}, "Ga": {"coordination": 4.4, "bond_A": 1.906, "bader_charge_e": 1.94}, "O": {"coordination": 4.2, "bond_A": 1.98, "bader_charge_e": -1.36}}}, "r²SCAN": {"a_A": 3.406, "c_A": 4.326}, "PBEsol": {"a_A": 3.404, "c_A": 4.334}, "LDA": {"a_A": 3.361, "c_A": 4.28}, "gap_eV": {"r²SCAN+rVV10": 0.91, "r²SCAN": 0.96, "PBEsol": 0.48, "LDA": 0.54, "HSE06": 2.05}, "last_filled_and_first_empty_levels'_shifts_from_the_wurtzite_phase_eV": {"HSE06": [0.25, 0.06]}}, "rock salt": {"search": "PET-MAD relaxed 51 starts, of which 51 kept this phase, and r²SCAN+rVV10 refined 2.", "r²SCAN+rVV10": {"a_A": 4.193, "volume_per_cation_site_A3": 18.44, "by_element": {"Zn": {"coordination": 5.8, "bond_A": 2.104, "bader_charge_e": 1.33}, "Ga": {"coordination": 5.7, "bond_A": 1.995, "bader_charge_e": 1.96}, "Li": {"coordination": 5.7, "bond_A": 2.134, "bader_charge_e": 0.9}, "O": {"coordination": 5.6, "bond_A": 2.078, "bader_charge_e": -1.38}}}, "r²SCAN": {"a_A": 4.207}, "PBEsol": {"a_A": 4.209}, "LDA": {"a_A": 4.157}, "gap_eV": {"r²SCAN+rVV10": 2.3, "r²SCAN": 2.3, "PBEsol": 1.61, "LDA": 1.83, "HSE06": 3.53}, "last_filled_and_first_empty_levels'_shifts_from_the_wurtzite_phase_eV": {"HSE06": [-0.57, 0.72]}}, "zinc blende": {"search": "PET-MAD relaxed 51 starts, of which 51 kept this phase, and r²SCAN+rVV10 refined 2.", "r²SCAN+rVV10": {"a_A": 4.477, "volume_per_cation_site_A3": 22.44, "by_element": {"Zn": {"coordination": 3.8, "bond_A": 1.955, "bader_charge_e": 1.27}, "Ga": {"coordination": 3.9, "bond_A": 1.856, "bader_charge_e": 1.9}, "Li": {"coordination": 3.7, "bond_A": 1.932, "bader_charge_e": 0.89}, "O": {"coordination": 3.8, "bond_A": 1.923, "bader_charge_e": -1.33}}}, "r²SCAN": {"a_A": 4.493}, "PBEsol": {"a_A": 4.492}, "LDA": {"a_A": 4.432}, "gap_eV": {"r²SCAN+rVV10": 1.26, "r²SCAN": 1.3, "PBEsol": 0.8, "LDA": 0.89, "HSE06": 2.4}, "last_filled_and_first_empty_levels'_shifts_from_the_wurtzite_phase_eV": {"HSE06": [-0.17, -0.01]}}}, "r²SCAN+rVV10_structure_of_the_wurtzite_phase": {"cell_A": [[9.559, 0.0, 0.0], [0.0, 11.037, 0.0], [0.0, 0.0, 10.195]], "fractional_positions": {"Zn": "0.0064 0.9965 0.0035; 0.1727 0.2479 0.0038; 0.0093 0.0014 0.4900; 0.1719 0.2450 0.4913; 0.0159 0.1616 0.7430; 0.1794 0.4143 0.7522; 0.9987 0.6737 0.2498; 0.0065 0.4967 0.5091; 0.0067 0.6703 0.7553; 0.3081 0.1535 0.2376; 0.4848 0.4090 0.2444; 0.4848 0.2394 0.5153; 0.4898 0.9333 0.2445; 0.4817 0.9289 0.7560; 0.8386 0.2412 0.9958; 0.6632 0.0013 0.5012; 0.8382 0.2428 0.5028; 0.6606 0.1674 0.7513; 0.8344 0.4116 0.7528; 0.6603 0.4963 0.9933; 0.8393 0.9252 0.2465; 0.6615 0.4905 0.5148; 0.8353 0.7545 0.5046; 0.6657 0.6677 0.7573", "Li": "0.0095 0.1633 0.2467; 0.1704 0.4140 0.2488; 0.1660 0.9238 0.2452; 0.1771 0.9224 0.7449; 0.3307 0.0004 0.9901; 0.3277 0.0032 0.4991; 0.3338 0.1630 0.7444; 0.4972 0.4171 0.7564; 0.3341 0.4983 0.0012; 0.3347 0.6662 0.7523; 0.6686 0.9977 0.9973; 0.8310 0.7579 0.0015", "Ga": "0.0077 0.4998 0.0029; 0.1737 0.7564 0.9957; 0.1633 0.7608 0.5103; 0.4951 0.2471 0.9871; 0.4988 0.7542 0.9928; 0.3301 0.6632 0.2445; 0.3325 0.4943 0.5081; 0.4991 0.7574 0.5076; 0.6637 0.1662 0.2463; 0.8359 0.4152 0.2514; 0.6674 0.6662 0.2512; 0.8381 0.9220 0.7577", "O": "0.0020 0.0002 0.1904; 0.1607 0.2591 0.1901; 0.9999 0.1679 0.4345; 0.1751 0.4272 0.4386; 0.9930 0.9933 0.6851; 0.1699 0.2550 0.6818; 0.0040 0.1661 0.9355; 0.1626 0.4241 0.9442; 0.9878 0.5012 0.1880; 0.1738 0.7419 0.1840; 0.0081 0.6697 0.4440; 0.1680 0.9047 0.4325; 0.9999 0.5022 0.6979; 0.1709 0.7452 0.6849; 0.0119 0.6635 0.9537; 0.1651 0.9062 0.9336; 0.3268 0.9923 0.1760; 0.5077 0.2463 0.1796; 0.3368 0.1654 0.4254; 0.4923 0.4231 0.4383; 0.3323 0.0029 0.6789; 0.5044 0.2571 0.6955; 0.3390 0.1695 0.9387; 0.4974 0.4101 0.9526; 0.3321 0.5084 0.1949; 0.5007 0.7386 0.1897; 0.3355 0.6695 0.4367; 0.5045 0.9057 0.4341; 0.3379 0.5068 0.6830; 0.5030 0.7500 0.6839; 0.3362 0.6728 0.9524; 0.5062 0.9088 0.9447; 0.6663 0.0086 0.1932; 0.8189 0.2588 0.1936; 0.6633 0.1703 0.4295; 0.8337 0.4212 0.4334; 0.6746 0.9948 0.6931; 0.8358 0.2467 0.6923; 0.6622 0.1706 0.9464; 0.8429 0.4229 0.9520; 0.6725 0.5030 0.2018; 0.8218 0.7468 0.1978; 0.6552 0.6676 0.4367; 0.8301 0.9161 0.4401; 0.6717 0.5028 0.6992; 0.8345 0.7572 0.6970; 0.6586 0.6682 0.9521; 0.8348 0.9167 0.9349"}}, "run_times": ["one phase's search with PET-MAD, and its r²SCAN+rVV10 relaxations in our DFT code, 6 runs (96 atoms): 76 to 150 s each on 8 vCPUs (AMD EPYC 9755, Intel Xeon).", "one route's r²SCAN+rVV10 relaxations and elastic bands in our DFT code, with starts and steps from PET-MAD (96 atoms): 772 s on 8 vCPUs (AMD EPYC 9755).", "r²SCAN+rVV10 single points in our DFT code, with a search for lower electronic states and Bader charges (96 atoms): 624 s on 8 vCPUs (AMD EPYC 9755).", "the phases, bands and saddle relaxed again in r²SCAN, in our DFT code, with steps from PET-MAD (96 atoms): 607 s on 8 vCPUs (AMD EPYC 9755).", "r²SCAN single points in our DFT code, with a search for lower electronic states (96 atoms): 138 s on 8 vCPUs (AMD EPYC 9755).", "the phases, bands and saddle relaxed again in PBEsol, in our DFT code, with steps from PET-MAD (96 atoms): 449 s on 8 vCPUs (AMD EPYC 9755).", "PBEsol single points in our DFT code, with a search for lower electronic states (96 atoms): 445 s on 8 vCPUs (AMD EPYC 9755).", "the phases, bands and saddle relaxed again in LDA, in our DFT code, with steps from PET-MAD (96 atoms): 442 s on 8 vCPUs (AMD EPYC 9755).", "LDA single points in our DFT code, with a search for lower electronic states (96 atoms): 349 s on 8 vCPUs (AMD EPYC 9755).", "HSE06 single points in our DFT code, with a search for lower electronic states (96 atoms): 85 s on one H100."]}